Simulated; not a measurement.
{"formula": "Na2SnGeCl6", "space_group": "R3", "property": "effective masses", "method": {"name": "r²SCAN+rVV10 without spin–orbit coupling or phonons, as the bare bands' conductivity masses, averaged over each edge's carriers at 300 K", "program": "The DFT code and BoltzTraP2 26.3.1", "known_error": "In our tests against HSE06 with spin–orbit coupling, r²SCAN's mean masses were 8% off for the electrons of 12 semiconductors and 13% off for the holes of nine, which were mostly too light."}, "notes": ["A carrier's mass is the harmonic mean over directions.", "The distance to the next band is the least at one k-point, among the states within 0.1 eV of the edge.", "Spin–orbit coupling on its heavy atoms can change the masses markedly.", "Coordinates of k are in the reciprocal axes of the conventional cell.", "The remaining notes are on the crystal's structure and ground state.", "The gap of a halide in r²SCAN+rVV10 is typically 25 to 35% too narrow, by our tests."], "values": {"electron_mass_mₑ": 1.2, "electron_masses_by_direction_mₑ": {"in the ab plane": 1.3, "along c": 1.1}, "electron_density_of_states_mass_mₑ": 5.0, "effective_density_of_conduction_states_at_300_K_per_cm3": 2.8e+20, "conduction_bottom_at": "near k = (0.32, −0.29, 0.5)", "distance_to_the_next_conduction_band_eV": 0.0, "hole_mass_mₑ": 1.6, "hole_masses_by_direction_mₑ": {"in the ab plane": 1.4, "along c": 2.4}, "hole_density_of_states_mass_mₑ": 1.5, "effective_density_of_valence_states_at_300_K_per_cm3": 4.8e+19, "valence_top_at": "Γ", "distance_to_the_next_valence_band_eV": 0.64}, "structure": {"cell": {"a": 7.209, "c": 18.879}, "sites": [["Na", "3a", 0, 0, 0], ["Na", "3a", 0, 0, 0.4902], ["Sn", "3a", 0, 0, 0.1873], ["Ge", "3a", 0, 0, 0.6745], ["Cl", "9b", 0.0216, 0.293, 0.1026], ["Cl", "9b", 0.0497, 0.7563, 0.6007]], "relaxed_in": "r²SCAN+rVV10", "starting_structure": "a calculated one from the Alexandria database"}, "ground_state": {"method": "r²SCAN+rVV10", "program": "dft", "energy_above_hull_meV_per_atom": 31, "magnetic_order": "none"}, "run_times": {"this_property": ["r²SCAN+rVV10 single point with band energies, 3 runs (10 atoms, 50 k-points): from 5 s (bands at 3 k-points) to 18 s (bands at 40 k-points) on 4 vCPUs (AMD EPYC), summing to 32 s.", "r²SCAN+rVV10 single point with band energies, 4 runs (10 atoms, 50 k-points): from 10 s (bands at 278 k-points) to 21 s (bands at 320 k-points) on 16 vCPUs (AMD EPYC), summing to 62 s.", "BoltzTraP2, band interpolation and Boltzmann transport (10 atoms, 3 bands, 540 irreducible k-points): 21 s on 4 vCPUs (AMD EPYC).", "Together these used 20 vCPU-minutes."]}}